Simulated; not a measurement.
{"material": "amorphous Si₅₁H₃₁N₁₈ at 1.898 g/cm³", "family": "covalent amorphous films", "design": {"base": "Si", "second": "N", "second_percent": 18, "third": "H", "third_percent": 31, "fourth": null, "fourth_percent": 0, "packing": 81}, "nominal_atomic_percent": {"H": 31.0, "N": 18.0, "Si": 51.0}, "method": "One cell of this glass, which learned potentials quenched from the melt and DFT then relaxed. One cell's values scatter about the glass's. Springs hindered gas molecules from forming while it was hot, and where there is Si they also hinder any O from bonding to C or H. The density is an input. So fast a quench leaves far more dangling bonds than a real film has, and the composition may really crystallise or unmix. VASP then calculated the cells in r²SCAN+rVV10 at one k-point, without spin. A cell counts as relaxed if no force is over 0.15 eV/Å. A learned potential proposes how the ions follow a strain or a field, and directions in which it slides are pinned. That can leave one cell's modulus a fifth too high. The moduli are Voigt's averages, an upper bound. Neighbours are counted within 0.4 Å of the sum of their covalent radii but not across four-membered rings, and their means are over the atoms other than hydrogen. The mean bond length averages each kind of bond's median, and leaves out bonds to hydrogen. The formation energy is from the elements' crystals and molecules, whose runs had their own cutoff and k-meshes, with no correction. The electrons' responses are plain r²SCAN's. The spectrum is of independent electrons on a finer mesh, with the empty bands raised by HSE06's shift. The index is at 633 nm, from ε∞ in a finite field, with that spectrum's dispersion. A defect's absorption can pull a cell's index below √ε∞.", "check_against_measurements": {"summary": "Against measurements on deposited films, at their measured densities, this method's mean error, and its root-mean-square error in a change, were: Young's modulus 15% high and 31% (9 cases, and 4 with no value); index 31% high and 76% (10 cases, and 7 with no value); dielectric constant κ 4% low and 23% (13 cases, and 1 with no value). Over amorphous materials of all sorts, they were 1% high and 2% for 50 bond lengths, and 1% high and 13% for 53 coordination numbers. The index did no better than predicting no change. No formation energy or thermal conductivity was compared.", "properties": {"Young's modulus": {"bar": "missed, with an error in a change of 31%, against a bar of 22% and 143% for predicting no change", "least_change_taken_as_resolved": "37%"}, "dielectric constant κ": {"bar": "missed, with an error in a change of 23%, against a bar of 15% and 40% for predicting no change", "least_change_taken_as_resolved": "27%"}, "mean bond length": {"bar": "missed, with an error in a change of 2.7% among films, against a bar of 2% and 22% for predicting no change", "least_change_taken_as_resolved": "4%"}, "mean coordination number": {"bar": "missed, with an error in a change of 13% (15% among films), against a bar of 10% and 69% for predicting no change", "least_change_taken_as_resolved": "17%"}}, "failed": {"refractive index": "an error in a change of 76%, against a bar of 3.5% and 18% for predicting no change"}}, "atoms_in_the_cell": {"H": 39, "N": 23, "Si": 64}, "density_g_per_cm3": 1.898, "youngs_modulus_gpa": 63.221, "mean_coordination": 3.667, "mean_bond_length_angstrom": 2.095, "formation_energy_ev_per_atom": -0.209, "pressure_gpa": -1.964, "static_dielectric_constant": 9.155, "refractive_index": 2.754, "bulk_modulus_gpa": 33.998, "shear_modulus_gpa": 26.562, "electronic_dielectric_constant": 6.737, "hse06_gap_between_levels_at_gamma_ev": 0.789, "failures": [], "structure_from_the_learned_potential": {"cubic_cell_side_angstrom": 12.361, "positions_angstrom": {"H": [[8.074, 8.09, 3.551], [12.051, 2.882, 4.776], [8.294, 10.048, 7.768], [7.296, 9.471, 1.749], [8.842, 2.037, 6.665], [4.909, 12.294, 6.065], [9.423, 10.36, 2.428], [8.812, 0.073, 12.019], [8.566, 5.274, 5.188], [6.614, 2.103, 3.991], [5.439, 10.988, 8.671], [8.737, 3.091, 11.756], [7.584, 5.195, 7.185], [11.284, 6.685, 0.499], [4.877, 11.281, 0.825], [11.091, 0.181, 11.9], [8.154, 7.639, 9.478], [11.721, 5.226, 9.313], [6.646, 9.78, 11.652], [10.047, 11.652, 4.696], [9.45, 7.773, 6.689], [2.987, 12.007, 7.462], [8.097, 12.318, 7.065], [6.386, 2.761, 6.514], [0.087, 9.256, 5.293], [6.11, 8.681, 8.99], [10.862, 4.401, 11.48], [9.19, 1.459, 8.698], [9.485, 8.237, 11.542], [9.703, 2.255, 2.999], [7.594, 0.97, 1.471], [7.085, 4.63, 9.736], [9.546, 5.889, 10.037], [10.745, 0.921, 1.802], [11.235, 2.395, 0.23], [11.998, 0.512, 3.862], [3.448, 11.494, 11.364], [6.859, 12.245, 2.502], [12.225, 4.76, 6.823]], "N": [[3.178, 1.706, 10.964], [5.192, 4.586, 7.959], [2.581, 4.215, 7.089], [1.461, 2.341, 8.809], [3.223, 4.331, 9.917], [3.248, 6.703, 8.267], [7.927, 11.897, 9.656], [8.471, 2.786, 10.822], [12.218, 12.314, 8.664], [0.958, 3.467, 11.427], [1.71, 1.65, 6.072], [9.622, 3.905, 8.355], [4.104, 1.953, 7.563], [6.813, 0.343, 1.603], [11.436, 2.108, 7.134], [7.101, 10.608, 12.021], [6.49, 2.128, 9.04], [5.55, 3.359, 11.324], [5.347, 11.998, 8.639], [11.218, 2.295, 9.963], [11.908, 9.83, 4.644], [0.006, 0.329, 4.799], [5.84, 0.621, 11.34]], "Si": [[2.529, 9.312, 6.117], [6.323, 5.882, 7.537], [11.07, 11.261, 7.781], [0.89, 5.357, 4.108], [10.316, 5.444, 8.854], [1.171, 4.438, 0.542], [11.315, 11.276, 5.375], [4.331, 0.238, 7.402], [2.01, 1.822, 2.657], [0.035, 1.859, 5.763], [11.793, 9.07, 8.35], [4.229, 2.362, 1.756], [1.393, 0.158, 1.118], [5.02, 8.748, 3.962], [10.63, 10.164, 1.576], [4.426, 4.687, 11.208], [10.09, 9.59, 11.72], [1.074, 7.289, 2.801], [8.666, 11.451, 8.125], [6.907, 3.275, 10.275], [2.482, 2.511, 7.355], [10.02, 3.708, 2.867], [9.833, 4.506, 5.06], [5.405, 6.908, 5.543], [4.848, 4.902, 4.346], [5.573, 2.875, 7.738], [12.129, 9.562, 10.617], [0.226, 3.643, 2.549], [1.975, 10.529, 2.207], [1.388, 8.067, 11.427], [2.185, 2.976, 10.284], [6.423, 0.483, 9.675], [4.304, 8.586, 11.132], [11.68, 5.706, 5.798], [6.945, 8.321, 2.604], [6.12, 11.866, 0.286], [12.202, 1.693, 8.673], [4.732, 1.892, 11.792], [11.645, 3.142, 11.383], [9.911, 3.039, 6.87], [0.958, 11.411, 9.697], [5.675, 6.709, 11.405], [4.51, 5.836, 2.256], [8.467, 11.252, 11.198], [2.764, 5.053, 5.537], [11.436, 12.276, 0.956], [2.781, 7.927, 9.44], [6.061, 3.214, 3.151], [3.523, 4.987, 8.355], [3.414, 4.389, 0.9], [0.414, 6.62, 0.613], [6.702, 7.355, 9.349], [2.384, 0.161, 11.297], [6.614, 6.317, 1.305], [9.573, 2.6, 9.522], [7.783, 4.26, 1.816], [2.942, 9.033, 0.629], [1.727, 9.656, 8.24], [3.271, 7.161, 6.515], [3.226, 10.606, 4.314], [3.37, 7.782, 2.521], [1.966, 0.501, 4.695], [10.689, 7.223, 7.306], [0.005, 9.398, 2.99]]}}, "structure_relaxed_by_dft": {"cubic_cell_side_angstrom": 12.361, "positions_angstrom": {"H": [[8.219, 7.925, 3.476], [12.032, 2.952, 4.778], [8.264, 10.057, 7.772], [7.527, 9.265, 1.672], [8.854, 2.043, 6.65], [4.987, 12.331, 6.052], [9.427, 10.415, 2.437], [8.787, 0.02, 12.036], [8.625, 5.358, 5.226], [6.546, 2.077, 4.029], [5.397, 10.992, 8.731], [8.701, 2.956, 11.779], [7.629, 5.245, 7.225], [11.352, 6.774, 0.515], [4.791, 11.259, 0.818], [11.066, 0.151, 11.87], [8.09, 7.78, 9.483], [11.672, 5.292, 9.371], [7.056, 9.688, 0.037], [10.0, 11.812, 4.694], [9.446, 7.794, 6.654], [3.026, 11.964, 7.398], [8.075, 12.337, 7.077], [6.399, 2.774, 6.493], [12.354, 9.343, 5.258], [5.954, 8.67, 9.018], [10.839, 4.357, 11.499], [9.211, 1.446, 8.658], [9.485, 8.217, 11.562], [9.764, 2.193, 3.212], [7.6, 0.75, 1.617], [7.086, 4.651, 9.756], [9.448, 5.91, 10.022], [10.701, 0.927, 1.79], [11.282, 2.341, 0.228], [11.996, 0.61, 3.823], [3.401, 11.488, 11.377], [6.552, 12.218, 2.578], [12.303, 4.826, 6.889]], "N": [[3.177, 1.716, 10.966], [5.208, 4.609, 7.933], [2.599, 4.219, 7.08], [1.463, 2.341, 8.804], [3.231, 4.337, 9.9], [3.274, 6.725, 8.242], [7.932, 11.908, 9.66], [8.466, 2.742, 10.805], [12.214, 12.316, 8.617], [0.958, 3.48, 11.417], [1.709, 1.678, 6.064], [9.624, 3.902, 8.372], [4.111, 1.953, 7.548], [6.769, 0.176, 1.645], [11.435, 2.137, 7.122], [6.948, 10.54, 11.855], [6.478, 2.14, 9.033], [5.537, 3.347, 11.303], [5.344, 12.004, 8.647], [11.223, 2.275, 9.958], [11.786, 9.888, 4.588], [0.006, 0.386, 4.756], [5.847, 0.605, 11.35]], "Si": [[2.209, 9.157, 5.928], [6.34, 5.914, 7.516], [11.054, 11.27, 7.752], [0.894, 5.389, 4.1], [10.271, 5.461, 8.87], [1.185, 4.444, 0.533], [11.266, 11.355, 5.326], [4.362, 0.239, 7.379], [2.005, 1.869, 2.644], [0.036, 1.918, 5.753], [11.799, 9.069, 8.34], [4.246, 2.377, 1.765], [1.368, 0.206, 1.11], [5.189, 8.807, 3.893], [10.616, 10.182, 1.57], [4.415, 4.677, 11.2], [10.083, 9.577, 11.726], [1.142, 7.336, 2.817], [8.652, 11.459, 8.126], [6.914, 3.281, 10.275], [2.488, 2.52, 7.357], [9.99, 3.653, 2.928], [9.874, 4.557, 5.089], [5.474, 6.96, 5.519], [4.861, 4.918, 4.356], [5.58, 2.89, 7.717], [12.128, 9.579, 10.596], [0.208, 3.67, 2.549], [1.987, 10.599, 2.228], [1.417, 8.081, 11.416], [2.183, 2.991, 10.276], [6.425, 0.493, 9.675], [4.225, 8.458, 11.195], [11.729, 5.732, 5.84], [7.071, 8.156, 2.549], [6.059, 11.804, 0.279], [12.199, 1.693, 8.656], [4.738, 1.885, 11.802], [11.648, 3.113, 11.384], [9.902, 3.065, 6.869], [0.963, 11.404, 9.644], [5.718, 6.652, 11.426], [4.524, 5.843, 2.254], [8.41, 11.216, 11.192], [2.763, 5.074, 5.529], [11.41, 12.293, 0.939], [2.811, 7.97, 9.389], [6.092, 3.215, 3.167], [3.54, 5.005, 8.337], [3.418, 4.4, 0.908], [0.478, 6.641, 0.626], [6.66, 7.386, 9.351], [2.356, 0.184, 11.284], [6.666, 6.149, 1.298], [9.573, 2.573, 9.519], [7.82, 3.977, 1.603], [2.94, 9.115, 0.643], [1.729, 9.651, 8.151], [3.325, 7.175, 6.469], [3.212, 10.583, 4.351], [3.456, 7.823, 2.516], [1.964, 0.557, 4.674], [10.668, 7.229, 7.298], [0.005, 9.43, 2.982]]}}, "run_times": ["melt and quenches on learned NEPs in LAMMPS, and an anneal on PET-MAD-S 1.6, 6 runs (126 to 131 atoms): 3,127 to 6,322 s each on 4 vCPUs (AMD EPYC, Intel Xeon).", "r²SCAN+rVV10 relaxation in VASP, 6 runs (126 to 131 atoms): 520 to 3,075 s each on 16 vCPUs (AMD EPYC).", "r²SCAN response to a field in VASP, 4 runs (126 to 131 atoms): 1,067 to 3,560 s each on 16 vCPUs (AMD EPYC, Intel Xeon).", "r²SCAN+rVV10 force constants in VASP, 3 runs (126 to 131 atoms): 859 to 1,040 s each on 16 vCPUs (AMD EPYC).", "r²SCAN+rVV10 elastic constants in VASP, 6 runs (126 to 131 atoms): 922 to 2,237 s each on 16 vCPUs (AMD EPYC, Intel Xeon).", "HSE06 levels in VASP, 4 runs (126 to 131 atoms): 145 to 156 s each on 16 vCPUs (AMD EPYC).", "r²SCAN optical spectrum in VASP, 4 runs (126 to 131 atoms): 473 to 676 s each on 16 vCPUs (AMD EPYC, Intel Xeon).", "r²SCAN+rVV10 force constants in VASP, with no result: 388 s on 16 vCPUs (Intel Xeon)."]}